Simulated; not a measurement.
{"formula": "CaIrAs", "space_group": "Cmcm", "property": "Mössbauer parameters", "of": {"nucleus": "193Ir"}, "method": {"name": "r²SCAN", "program": "dft", "known_error": "These runs use's own PAW data, which differ from the ground state's."}, "notes": ["Spin–orbit coupling is left out, which can move the gradients at and beside Ir. In our tests it moved some heavy elements' by next to nothing, and Bi's in Bi₂Se₃ by over half."], "structure": {"cell": {"a": 3.738, "b": 10.729, "c": 5.677}, "sites": [["Ca", "4c", 0, 0.3145, 0.25], ["Ir", "4a", 0, 0, 0], ["As", "4c", 0, 0.5974, 0.25]], "relaxed_in": "r²SCAN", "starting_structure": "a calculated one from the Alexandria database"}, "values": {"sites": {"Ir": {"isomer_shift_mm_per_s": -0.5, "quadrupole_splitting_mm_per_s": 1.96, "Vzz_1e21_V_per_m2": 11.8, "asymmetry": 0.67, "Vzz_axis": "along b"}}}, "ground_state": {"method": "r²SCAN", "program": "dft", "energy_above_hull_meV_per_atom": 35, "magnetic_order": "none"}, "notes_on_the_results": {"notes": ["The parameters are for atoms at rest. Velocities are for the γ ray of 73 keV. The splitting has the sign of eQVzz, for the ground level's tabulated quadrupole moment Q of +751 mb (Stone, IAEA, INDC(NDS)-0833, 2021).", "By Löwdin's projections in the DFT code, Ir's d orbitals hold 8.16 electrons, and dxy + dx²−y² − (dxz + dyz)/2 − dz² is −0.24, with z along the axis of Vzz. These counts move charge from anions to cations, so they compare only between sites with like neighbours, and to about 0.03 electron. A positive imbalance makes Vzz more positive, but uneven p orbitals, which aren't counted, often outweigh it.", "The isomer shift is against Ir metal, from the density at the nucleus by a straight line that is fitted to the measured shifts of 7 sites. So few sites make the known error itself unsure, and five of them are complex ions, which we calculated in salts of our own choice."]}, "run_times": {"this_property": ["r²SCAN single point with electric field gradients (6 atoms, 3,456 k-points): 69 s on 4 vCPUs (Intel Xeon).", "r²SCAN single point with electric field gradients on a coarser k-mesh as a check (6 atoms, 1,536 k-points): 48 s on 4 vCPUs (Intel Xeon).", "r²SCAN single point (6 atoms, 750 k-points): 25 s on 4 vCPUs (AMD EPYC).", "Together these used 9.5 vCPU-minutes."]}}